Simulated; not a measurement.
{"formula": "AgZnGaSe3", "space_group": "Cm", "property": "barrier to an ion's migration", "of": {"ion": "Ag", "charge": 1, "mechanism": "interstitial", "path": "the easiest that leads in all three directions"}, "method": {"name": "r²SCAN+rVV10 in a supercell, on paths from nudged elastic bands in the learned potential PET-MAD", "program": "The DFT code, with UPET 0.3.1 and ASE 3.30 for the paths", "known_error": "For insulators' own interstitials we have compared only four barriers with measurements, and plain r²SCAN was 0.2 to 0.4 eV too low for F in three fluorites, and 0.06 for Ag in AgBr."}, "notes": ["The barrier is the least energy, above the lowest form of one isolated interstitial, at which the hops that were found join into one network in three directions. The energy to make the interstitial, its binding to other defects, and zero-point motion are left out.", "The supercell has 48 atoms and repeats every 9.9 Å, with the crystal's lattice held. The interstitial is made by adding Ag⁺, against a uniform background charge, so no polaron goes with it.", "The search follows a limited number of forms and hops, and can miss a lower path.", "Fixed settings of the search for hops, unless a run says otherwise: BFGS relaxes the defect's forms to 0.015 eV/Å or for 150 steps, whichever comes first. Each hop is first relaxed halfway along, in up to 5 of the roomiest ways past the atoms in between. Only hops that may bear on a barrier, and a few more, get a band, by one of those ways. Another way gets one only if its middle lies below that band's top, so a lower way can be missed. A band starts with 5 to 9 images between its ends, and has springs of 1 eV/Å² and the improved tangent. FIRE moves it to 0.3 eV/Å or for 25 steps, and then, with its top image climbing and looser limits for the others, to 0.04 eV/Å or for 80 steps. A band that passes a resting place is split there. A top image that hasn't settled is then moved on its own, by BFGS. A hop is given up if its ends relax to other places, if over 0.12 eV/Å is left on its top image, or if an atom jumps over 2.2 Å between images. In a larger cell BFGS relaxes each form and saddle to 0.01 eV/Å or for 110 steps, with a saddle kept from moving along its unstable mode, or along its band if none is found. It counts as lost there if its fastest atom's distance to one of its 4 nearest neighbours changes by over 0.3 Å. Any band still running 120 minutes into the search is stopped, and so is any relaxation at 180 minutes.", "Fixed settings of the denser bands in PET-MAD: up to 12 hops that still have no saddle, and may decide the easiest path or the barrier that was asked for, get such bands from two starts, and keep the lower. Those have 7 to 35 images between their ends, whatever number the run has set, and springs of 5 eV/Å². FIRE moves them whole for up to 250 steps, and only then do their top images climb, by BFGS. They are given up 220 minutes into the search, and in this potential the search's other two limits on time are 180 minutes longer than usual.", "Fixed settings of DFT's correction of a hop: it takes up to 10 quasi-Newton steps, which start from the potential's force constants and move no atom over 0.2 Å. They end once the next is predicted to change the energy by under 0.02 eV, or 0.06 after the last that is allowed, and that change is added. A saddle whose first forces reach 0.15 eV/Å (rms) is also tested by a step off it, if any step is left.", "The remaining notes are on the crystal's structure and ground state.", "r²SCAN+rVV10 puts Cu's and Ag's filled d levels too high, so such a compound's gap is typically 0.6 to 1.1 eV too narrow, and can close."], "caution": "Some of these results are doubtful; see the notes after them.", "structure": {"cell": {"a": 13.524, "b": 3.984, "c": 5.9, "beta": 116.03}, "sites": [["Ag", "2a", 0, 0, 0], ["Zn", "2a", 0.3318, 0, 0.345], ["Ga", "2a", 0.6635, 0, 0.6589], ["Se", "2a", 0.1752, 0, 0.9169], ["Se", "2a", 0.4972, 0, 0.2873], ["Se", "2a", 0.8212, 0, 0.5713]], "relaxed_in": "r²SCAN+rVV10", "starting_structure": "a calculated one, made by putting other elements into a structure from the Materials Project or the Crystallography Open Database and relaxing it with the learned potential PET-OMat"}, "values": {"barrier_in_all_three_directions_eV": 0.72, "hops_calculated_in_DFT": [{"between": "form A and form D", "length_Å": 4.4, "saddle_above_the_lowest_form_eV": 0.72}, {"between": "form B and form D", "atoms_move_in_step": false, "atoms_move_by_Å": [4.4, 1.04], "saddle_above_the_lowest_form_eV": 0.72}, {"between": "form B and form D", "atoms_move_in_step": false, "atoms_move_by_Å": [4.54, 1.93], "saddle_above_the_lowest_form_eV": 0.8}], "energy_above_the_lowest_form_eV": {"form A": 0.0, "form B": 0.0, "form C": 0.15}, "neighbours_of_the_moving_ion": {"at_the_limiting_saddle": "3 Se at 2.44 to 2.82 Å and 1 Zn at 2.58 Å", "nearest_other_atom_there": "Se at 3.20 Å", "nearest_Se_there_had_they_not_moved": "1.87 to 2.83 Å"}, "by_the_learned_potential_alone": {"barrier_in_all_three_directions_without_size_correction_eV": 0.61, "energies_along_the_limiting_hop_without_size_correction_eV": [0.02, 0.18, 0.22, 0.24, 0.28, 0.37, 0.35, 0.44, 0.61, 0.35, 0.21], "limiting_hop_bows_by_Å": 2.9}}, "ground_state": {"method": "r²SCAN+rVV10", "program": "dft", "energy_above_hull_meV_per_atom": 21, "magnetic_order": "none"}, "notes_on_the_results": {"notes": ["The potential's own figures, the hops' lengths and the neighbours at the saddle come from structures that the learned potential PET-MAD relaxed and DFT didn't. The potential was trained on r²SCAN, and has no notion of charge.", "As the potential relaxes it in this supercell, without DFT, the interstitial can rest in several forms. Form A is at (0.49, 0.08, 0.81), with 5 Se at 2.73 to 3.18 Å, 1 Zn at 2.80 Å, 1 Ga at 2.95 Å and 2 Ag at 2.70 Å. Form B, which is as low, is a pair of Ag atoms 2.70 Å apart, in place of one on a site of Ag. Form C, which is 0.08 eV higher, is at (0.49, 0.50, 0.47), with 4 Se at 2.59 to 2.79 Å, 2 Zn at 2.83 Å, 2 Ga at 3.02 Å and 2 Ag at 2.81 to 2.90 Å. Form D, which is 0.21 eV higher, is at (0.35, 0.50, 0.10), with 2 Zn at 2.67 Å, 6 Se at 2.77 to 2.99 Å, 1 Ga at 2.85 Å and 1 Ag at 2.67 Å.", "For the lowest interstitial, the limiting saddle and the other forms, DFT's energy is that of a structure which the potential relaxed and DFT didn't, since DFT's forces on it were already small. The path also needs 4 other kinds of hop, with lower saddles, which this calculation left to the potential. As the potential relaxes it, the path of the 0.72 eV hop bows 2.9 Å, so there may be other ways between its ends, which weren't followed. As the potential relaxes it, form A has equivalent places 0.6 Å apart, which the search counts as one. No saddle was sought for the step between them, so if the path needs that step, the barrier may be higher.", "The barrier isn't corrected for the strain between the defect and its periodic copies, which is often worth 0.1 eV. The potential's correction, from a cell of 288 atoms (19.8 Å), wasn't applied, since not every form and saddle could be followed into that cell.", "On the potential's interstitial and saddle, r²SCAN+rVV10 found forces of 0.05 eV/Å (rms), for which the change from relaxing, under 0.02 eV, was only estimated.", "Of 40 candidate hops, the potential has a finished band for 33. The search dropped 7 of the 40 beforehand, for lying over about 5 eV halfway or for sliding to another resting place. With no correction for the cell's size, it has the limiting hop's top at 0.61 eV. The lowest hops that this calculation left to the potential are one from form B to form B, in which 2 atoms move together, by 0.94 and 0.94 Å, with its top at 0.01 eV; one from form A to form B, of 1.04 Å, at 0.02 eV; one from form A to form C, in which 2 atoms move together, by 2.87 and 1.97 Å, at 0.15 eV.", "The easiest path, which crosses the crystal along b, takes 0.02 eV with a size correction, by a calculation that rests partly on structures which only the potential relaxed.", "In the supercell the potential has 0.01 eV for the saddle that limits its own easiest path, and on the same structures, with no atom moved, a second potential, PET-OMat, has 0.06 eV."]}, "run_times": {"this_property": ["The learned potential PET-MAD, relaxations and nudged elastic bands for an interstitial's hops, then single points of the smaller cell in PET-OMat (49 atoms, at least 33 paths, minima and saddles relaxed again with 289 atoms): 2.2 h on 16 vCPUs (Intel Xeon).", "The learned potential PET-MAD, finite-difference Hessian to precondition DFT's steps, 6 runs (49 atoms): 26 to 51 s each on 4 vCPUs, summing to 3.9 min.", "r²SCAN+rVV10 single point, 8 runs (49 atoms, 9 k-points, charged cell): 22 to 30 s each on 16 vCPUs (AMD EPYC), summing to 3.5 min.", "Together these used 36 vCPU-hours."]}}